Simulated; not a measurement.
{"formula": "Sc4Zr3O12", "space_group": "P-1", "property": "elastic stiffness", "method": {"name": "r²SCAN, from the stresses under strains of about 1% with the atoms relaxed, at 0 K", "program": "dft", "known_error": "In our tests of r²SCAN on semiconductors and insulators without moments, the bulk modulus was typically 6% from the measured one (167 crystals), and the shear modulus 4%, mostly too high (57)."}, "notes": ["The constants are the independent ones, in Voigt's notation, with x along a and y in the plane of a and b.", "The first three moduli are a polycrystal's, as Hill's means of Reuss's and Voigt's bounds, and they give the sound speeds and the Debye temperature. The hydrostatic bulk modulus is a single crystal's, in the limit of zero pressure. The minimum conductivity is Cahill's estimate of what vibrations alone would carry in the same solid fully disordered, at high temperature, and isn't the crystal's.", "An elastically stable crystal can still have unstable vibrations.", "The remaining notes are on the crystal's structure and ground state.", "The gap in r²SCAN is typically 20 to 30% too narrow, by our tests."], "values": {"bulk_modulus_GPa": 193, "shear_modulus_GPa": 79.4, "young_modulus_GPa": 209, "poisson_ratio": 0.32, "elastically_stable": true, "elastic_constants_GPa": {"C11": 265, "C12": 150, "C13": 154, "C22": 286, "C23": 146, "C33": 284, "C44": 94.0, "C55": 104, "C66": 95.5, "C14": -18.1, "C15": 6.4, "C16": -4.5, "C24": -8.9, "C25": -13.2, "C26": 27.5, "C34": 20.3, "C35": 1.8, "C36": -21.3, "C45": -8.0, "C46": -0.1, "C56": -0.8}, "density_g_per_cm3": 4.81, "hydrostatic_bulk_modulus_GPa": 193, "bulk_modulus_bounds_GPa": [193, 193], "shear_modulus_bounds_GPa": [74.3, 84.4], "universal_anisotropy_index": 0.68, "bulk_over_shear_modulus": 2.43, "young_moduli_along_x_y_z_GPa": [152, 166, 159], "linear_compressibilities_along_x_y_z_per_TPa": [1.89, 1.7, 1.61], "longitudinal_sound_speed_km_per_s": 7.88, "transverse_sound_speed_km_per_s": 4.06, "mean_sound_speed_km_per_s": 4.55, "debye_temperature_K": 596, "minimum_lattice_thermal_conductivity_W_per_m_K": 1.7}, "structure": {"cell": {"a": 6.165, "b": 6.194, "c": 12.251, "alpha": 99.39, "beta": 99.42, "gamma": 99.76}, "sites": [["Sc", "2i", 0.1051, 0.3227, 0.3192], ["Sc", "2i", 0.1071, 0.316, 0.821], ["Sc", "2i", 0.1778, 0.8586, 0.9456], ["Sc", "2i", 0.3626, 0.3954, 0.5938], ["Zr", "2i", 0.1855, 0.8587, 0.4435], ["Zr", "2i", 0.3605, 0.3882, 0.0946], ["Zr", "2i", 0.4937, 0.9958, 0.7513], ["O", "2i", 0.0744, 0.1766, 0.4599], ["O", "2i", 0.0807, 0.4291, 0.1596], ["O", "2i", 0.078, 0.4167, 0.659], ["O", "2i", 0.0834, 0.1807, 0.9618], ["O", "2i", 0.176, 0.8991, 0.7785], ["O", "2i", 0.1806, 0.9059, 0.2806], ["O", "2i", 0.3216, 0.5825, 0.4637], ["O", "2i", 0.3227, 0.5817, 0.9637], ["O", "2i", 0.4047, 0.0599, 0.0881], ["O", "2i", 0.4131, 0.0604, 0.5883], ["O", "2i", 0.4364, 0.326, 0.2886], ["O", "2i", 0.4405, 0.317, 0.7994]], "relaxed_in": "r²SCAN", "starting_structure": "a calculated one from the Materials Project"}, "ground_state": {"method": "r²SCAN", "program": "dft", "energy_above_hull_meV_per_atom": 20, "magnetic_order": "none"}, "run_times": {"this_property": ["r²SCAN relaxation in a fixed cell for the elastic constants, 13 runs (38 atoms, 50 k-points): from 19 s (1 step) to 60 s (6 steps) on 16 vCPUs, summing to 9.6 min."]}}